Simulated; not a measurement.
{"property": "core-level binding energies and their shifts (XPS)", "surface": "bare α-Al₂O₃(0001)", "species": "CF3COOH (trifluoroacetic acid), adsorbed whole. 1 of its O is bonded to 1 Al of the surface; 1 of its C is bonded to 1 O of the surface; 1 of its F is bonded to 1 Al of the surface. It donates 1 hydrogen bond. Within the slab 1 Al–O bond opened.", "structure_from": "r²SCAN+rVV10 in our DFT code relaxed it, after a search with a learned potential. It's the lowest structure found in which the adsorbate stays whole, but the search also met a lower product of a reaction. In that functional it lies at -1.46 eV from the clean slab and the free adsorbate.", "series": ["Core levels after adsorption of the carboxylic acids, RCOOH, on bare α-Al₂O₃(0001), changing the group R", "Core levels after adsorption of CF3COOH on bare oxides, changing the oxide", "Core levels after adsorption of CF3COOH on α-Al₂O₃(0001), changing how the surface is ended"], "slab": "The slab was cut from the bulk crystal, with 4 Al–O₃–Al layers, of which the lowest is held. Its back is bare and relaxed. Here its cell has 56 Al, 86 O, 2 C, 3 F and H in all, on 1.37 nm², which makes 0.73 of the added species per nm².", "definition": "A binding energy is the energy that takes one electron out of that atom's core shell, with the other electrons relaxed and the nuclei held, as in the main line of an X-ray photoelectron spectrum (XPS). It counts from the clean face's vacuum level, with the substrate's own lines held where they are on the clean face, as spectra are aligned in practice. A measured spectrum counts from the sample's Fermi level, and so lies several eV lower, so it's the distances between the lines here, the substrate's included, that compare with one. A shift is this line less the other, so that a positive one is a higher binding energy. Its initial-state part is the change in the depth of the shell's Kohn–Sham level without a hole, and its final-state part is the rest, which is negative where the hole is better screened. Satellites, multiplets and vibrations are left out.", "method": "Plane-wave PAW DFT in VASP 6.6.1, in r²SCAN, HSE06 and PBEsol, all on that one structure, with a cutoff of 450 eV, real-space projectors, Gaussian smearing of 0.05 eV, the Γ point, and the Coulomb kernel cut off across the vacuum. The PAW files are Al_GW, O, C, F and H. Each energy is the difference of two self-consistent total energies, with and without the hole (ΔSCF). The hole is spherical and has no spin, and the rest of the core is frozen. The runs have no spin. The electron leaves the slab. Our own classical correction turns the thin slab, with a hole in every cell, into a thick solid with one hole. It treats the hole as a charge in a layered dielectric (after Komsa and Pasquarello, Phys. Rev. Lett. 110, 095505, 2013), whose permittivity is the slab's own answer to a field in r²SCAN. With a hole the bands' fillings are held, with few or no empty bands, so VASP's warnings of too few bands and of their order are expected. The energy is minimised until a step gains under 3 meV, or for at most 16 steps (twice, if those still gain over 30), in PBEsol from the ground state's orbitals, and then in each other functional from the last one's. That aims at the state which grows out of the ground state, though where the hole pulls an empty level down, electrons can drift into it. Charges are Bader's, from critic2, and count the hole's own. They're only a rough guide to a shift, since a hole makes its atom's basin swell, and the border between two atoms of one element moves easily. So a species' gain of Bader electrons overstates what the hole draws from the slab, most of all where its atom is bonded to the surface. A bond here is a distance within about 0.4 Å of the sum of two covalent radii.", "scale": "The calculation gives only differences, so each functional is made to match one measured line of each element, which no shift depends on: F 1s at 694.31 eV in HF gas (as given by Beach, 1985); O 1s at 539.9 eV in H2O gas (as given by Ozaki et al., 2016); C 1s at 290.84 eV in CH4 gas (as given by Wang and Chong, 2025); Al 2p3/2 at 72.7 eV from the Fermi level in aluminium (as given by Preobrajenski et al., 2021), with HSE06 made to match r²SCAN on AlCl3 gas instead. ", "known_errors": "Our lab check was on OH, water and small molecules on oxides, half of them on TiO₂. r²SCAN missed 14 measured shifts between two lines of one element in one sample by 0.30 eV on average, or 11% of their mean size (HSE06 by 0.31 eV and PBEsol by 0.29 eV), and by 1.1 at most, and had the right sign in 14 of the 14 of 0.2 eV or more. It missed 4 distances between lines of unlike elements by 0.34 eV on average, or 0.16% (HSE06 by 0.26 eV and PBEsol by 0.53 eV), and by 0.5 at most. That met our own marks. It had no case like this one, with such a species on this sort of substrate, so these values' errors may be larger. The scale of Al is set in a metallic crystal, and carries over to other materials less well. On such scales r²SCAN's binding energies of gases were off from measurements by -0.1 to +0.1 eV for Sn, -1.2 to -0.3 eV for Ti, -1.1 to -0.3 eV for Cr, +0.3 to +0.4 eV for Fe and +0.2 to +0.9 eV for Co (at most 0.3%), and no other element was tested. A distance between such a line and another element's has that error too, and shifts between like compounds should be surer. On the molecules by which we chose the PAW files, r²SCAN's shifts differed on average from those of all-electron PySCF, whose whole core relaxes, by 0.03 eV for F (3%; 8 molecules; 0.01 eV in the final-state part alone), 0.03 eV for O (2%; 8 molecules; 0.05 eV in the final-state part alone), 0.05 eV for C (1%; 10 molecules; 0.03 eV in the final-state part alone) and 0.15 eV for Al (6%; 6 molecules; 0.09 eV in the final-state part alone). In tests on a few insulators and semiconductors, a line moved by 0.03 eV on average and 0.16 at most with the holes twice as far apart, at the same coverage (21 holes, in PBEsol); by 0.03 eV on average and 0.10 at most with a thicker slab (9 holes, in PBEsol); by 0.01 eV on average and 0.08 at most with a finer k-mesh (15 holes, in PBEsol); by 0.03 eV on average and 0.13 at most with a cutoff of 600 eV and exact projectors (9 holes, in r²SCAN). Between our thin slabs of one compound, the distance of the substrate's own lines from each other varies by up to about 0.4 eV (0.7 in SrTiO₃). No shift of a surface species from a free molecule was checked against measurements, and such a one also has the error of the face's vacuum level. The lines are for this coverage, and include the field of the species in the other cells. In three PBEsol tests outside metals, a quarter of the coverage moved a line by 0.14 to 0.37 eV, or 14 to 27% of the species' change to the vacuum level. A line also depends on its structure: bonds 0.02 Å shorter moved one molecule's Hf 4f by 0.22 eV.", "substrate": {"about": "Its own lines are of a hole on one atom near the clean slab's middle, which is only 3 Å under its outermost atoms, moved by their initial-state shifts to the mean of that element's atoms there.", "binding_energy_eV": {"Al 2p3/2": {"r²SCAN": 78.69, "HSE06": 78.57, "PBEsol": 78.47}, "O 1s": {"r²SCAN": 535.34, "HSE06": 535.24, "PBEsol": 535.46}}, "electronic_permittivity_in_the_slab's_middle_in_r²SCAN": 3.2, "change_of_the_vacuum_level_from_the_clean_face's_in_r²SCAN_eV": 0.63}, "lines": [{"line": "F 1s", "atom": "F1", "which_is": "F in CF3COOH, bonded to C, and to Al of the surface", "atoms_like_it_with_itself": 1, "bond_lengths_ang": {"C": [1.49], "surface Al": [1.9]}, "height_over_the_clean_face's_outermost_heavy_atom_ang": 2.1, "binding_energy_eV": {"r²SCAN": 693.29, "HSE06": 693.27, "PBEsol": 693.22}, "shifts": [{"from": "free CF3COOH's F bonded to C", "eV": {"r²SCAN": -1.29, "HSE06": -1.35, "PBEsol": -1.32}, "initial-state_part_in_r²SCAN_eV": 0.4, "final-state_part_in_r²SCAN_eV": -1.69}], "in_r²SCAN": {"bader_charge_without_and_with_the_hole_e": [-0.69, 0.02], "species'_gain_of_bader_electrons_with_the_hole": 0.16, "correction_for_the_hole's_images_already_included_eV": 2.47}}, {"line": "O 1s", "atom": "O2", "which_is": "O in CF3COOH, bonded to C, and to Al of the surface", "atoms_like_it_with_itself": 1, "bond_lengths_ang": {"C": [1.35], "surface Al": [1.77]}, "height_over_the_clean_face's_outermost_heavy_atom_ang": 2.1, "binding_energy_eV": {"r²SCAN": 536.56, "HSE06": 536.52, "PBEsol": 536.62}, "shifts": [{"from": "the substrate's own line", "eV": {"r²SCAN": 1.22, "HSE06": 1.28, "PBEsol": 1.16}, "initial-state_part_in_r²SCAN_eV": 0.5, "final-state_part_in_r²SCAN_eV": 0.72}, {"from": "free CF3COOH's O bonded to C", "eV": {"HSE06": -2.97, "PBEsol": -2.86}, "initial-state_part_in_r²SCAN_eV": -1.59, "final-state_part_in_r²SCAN_eV": -1.32}], "in_r²SCAN": {"bader_charge_without_and_with_the_hole_e": [-1.33, -0.74], "species'_gain_of_bader_electrons_with_the_hole": 0.24, "correction_for_the_hole's_images_already_included_eV": 2.42}}, {"line": "C 1s", "atom": "C3", "which_is": "C in CF3COOH, bonded to 2 O and C, and to O of the surface", "atoms_like_it_with_itself": 1, "bond_lengths_ang": {"O": [1.35, 1.35], "C": [1.56], "surface O": [1.53]}, "height_over_the_clean_face's_outermost_heavy_atom_ang": 1.7, "binding_energy_eV": {"r²SCAN": 294.79, "HSE06": 294.98, "PBEsol": 294.66}, "shifts": [{"from": "free CF3COOH's C bonded to 2 O and C", "eV": {"r²SCAN": -1.61, "HSE06": -1.67, "PBEsol": -1.58}, "initial-state_part_in_r²SCAN_eV": 0.17, "final-state_part_in_r²SCAN_eV": -1.78}], "in_r²SCAN": {"bader_charge_without_and_with_the_hole_e": [1.74, 0.53], "species'_gain_of_bader_electrons_with_the_hole": 0.53, "correction_for_the_hole's_images_already_included_eV": 2.4}}, {"line": "F 1s", "atom": "F4", "which_is": "F in CF3COOH, bonded to C", "atoms_like_it_with_itself": 2, "bond_lengths_ang": {"C": [1.31]}, "height_over_the_clean_face's_outermost_heavy_atom_ang": 3.7, "binding_energy_eV": {"r²SCAN": 693.74, "HSE06": 693.74, "PBEsol": 693.7}, "shifts": [{"from": "free CF3COOH's F bonded to C", "eV": {"r²SCAN": -0.83, "HSE06": -0.88, "PBEsol": -0.84}, "initial-state_part_in_r²SCAN_eV": 0.06, "final-state_part_in_r²SCAN_eV": -0.89}], "in_r²SCAN": {"bader_charge_without_and_with_the_hole_e": [-0.64, 0.09], "species'_gain_of_bader_electrons_with_the_hole": 0.18, "range_of_the_like_atoms'_initial-state_shifts_from_this_one_eV": [0.0, 0.18], "correction_for_the_hole's_images_already_included_eV": 2.64}}, {"line": "O 1s", "atom": "O5", "which_is": "O in CF3COOH, bonded to H and C", "atoms_like_it_with_itself": 1, "bond_lengths_ang": {"H": [1.0], "C": [1.35]}, "hydrogen_bonds": ["donated to O, 1.62 Å from the H"], "height_over_the_clean_face's_outermost_heavy_atom_ang": 2.1, "binding_energy_eV": {"r²SCAN": 537.34, "HSE06": 537.3, "PBEsol": 537.34}, "shifts": [{"from": "the substrate's own line", "eV": {"r²SCAN": 2.0, "HSE06": 2.07, "PBEsol": 1.87}, "initial-state_part_in_r²SCAN_eV": 1.02, "final-state_part_in_r²SCAN_eV": 0.98}, {"from": "free CF3COOH's O bonded to H and C", "eV": {"r²SCAN": -4.03, "HSE06": -4.08, "PBEsol": -3.98}, "initial-state_part_in_r²SCAN_eV": -2.63, "final-state_part_in_r²SCAN_eV": -1.4}], "in_r²SCAN": {"bader_charge_without_and_with_the_hole_e": [-1.25, -0.73], "species'_gain_of_bader_electrons_with_the_hole": 0.25, "correction_for_the_hole's_images_already_included_eV": 2.42}}, {"line": "C 1s", "atom": "C6", "which_is": "C in CF3COOH, bonded to 3 F and C", "atoms_like_it_with_itself": 1, "bond_lengths_ang": {"F": [1.3, 1.31, 1.49], "C": [1.56]}, "height_over_the_clean_face's_outermost_heavy_atom_ang": 2.5, "doubt": "Its energy was slow to settle, probably as electrons drifted into a level that the hole pulls down. So every functional's value may include some or all of that transfer, and a measured line may be split, or lie higher. ", "binding_energy_eV": {"r²SCAN": 297.51, "HSE06": 297.91, "PBEsol": 297.31}, "shifts": [{"from": "free CF3COOH's C bonded to 3 F and C", "eV": {"r²SCAN": -1.62, "HSE06": -1.47, "PBEsol": -1.6}, "initial-state_part_in_r²SCAN_eV": -0.14, "final-state_part_in_r²SCAN_eV": -1.48}], "in_r²SCAN": {"bader_charge_without_and_with_the_hole_e": [1.76, 0.89], "species'_gain_of_bader_electrons_with_the_hole": 0.32, "correction_for_the_hole's_images_already_included_eV": 2.43}}, {"line": "O 1s", "atom": "O7", "which_is": "surface O bonded to 2 Al, and to C of the species", "atoms_like_it_with_itself": 1, "bond_lengths_ang": {"Al": [1.87, 1.9], "species C": [1.53]}, "height_over_the_clean_face's_outermost_heavy_atom_ang": 0.2, "binding_energy_eV": {"r²SCAN": 536.89, "HSE06": 536.88, "PBEsol": 536.97}, "shifts": [{"from": "the substrate's own line", "eV": {"r²SCAN": 1.55, "HSE06": 1.64, "PBEsol": 1.5}, "initial-state_part_in_r²SCAN_eV": 1.45, "final-state_part_in_r²SCAN_eV": 0.1}], "in_r²SCAN": {"bader_charge_without_and_with_the_hole_e": [-1.36, -0.81], "correction_for_the_hole's_images_already_included_eV": 2.29}}, {"line": "Al 2p3/2", "atom": "Al8", "which_is": "surface Al bonded to 3 O, and to O of the species", "atoms_like_it_with_itself": 1, "bond_lengths_ang": {"O": [1.7, 1.72, 1.87], "species O": [1.77]}, "height_over_the_clean_face's_outermost_heavy_atom_ang": 0.5, "binding_energy_eV": {"r²SCAN": 78.69, "HSE06": 78.62, "PBEsol": 78.55}, "shifts": [{"from": "the substrate's own line", "eV": {"r²SCAN": 0.0, "HSE06": 0.05, "PBEsol": 0.08}, "initial-state_part_in_r²SCAN_eV": -0.46, "final-state_part_in_r²SCAN_eV": 0.46}], "in_r²SCAN": {"bader_charge_without_and_with_the_hole_e": [2.48, 2.96], "correction_for_the_hole's_images_already_included_eV": 2.25}}, {"line": "Al 2p3/2", "atom": "Al9", "which_is": "surface Al bonded to 3 O, and to F of the species", "atoms_like_it_with_itself": 1, "bond_lengths_ang": {"O": [1.7, 1.71, 1.71], "species F": [1.9]}, "height_over_the_clean_face's_outermost_heavy_atom_ang": 0.2, "binding_energy_eV": {"r²SCAN": 78.97, "HSE06": 78.93, "PBEsol": 78.84}, "shifts": [{"from": "the substrate's own line", "eV": {"r²SCAN": 0.27, "HSE06": 0.36, "PBEsol": 0.37}, "initial-state_part_in_r²SCAN_eV": -0.22, "final-state_part_in_r²SCAN_eV": 0.49}], "in_r²SCAN": {"bader_charge_without_and_with_the_hole_e": [2.48, 2.98], "correction_for_the_hole's_images_already_included_eV": 2.2}}], "agreement_of_the_functionals": {"shifts_whose_sign_they_agree_on": 10, "shifts_whose_sign_they_disagree_on": 0, "other_shifts_within_0.1_eV_of_zero_in_one_or_more": 1, "their_mean_span": "0.11 eV, or 7% of the shifts' mean size"}, "clean_face's_top_atoms'_binding_energies_in_r²SCAN_eV": ["Al bonded to 3 O, 0.0 Å deep: 79.04", "O bonded to 3 Al, 0.1 Å deep: 535.48", "Al bonded to 6 O, 1.0 Å deep: 78.19", "Al bonded to 6 O, 1.3 Å deep: 78.65"], "structure": {"about": "In Å, with z along the outward normal. The atoms with lines are numbered, and the rest of the species and the slab's nearest atoms follow.", "cell_ang": [[12.576, 0.0, 0.0], [-6.288, 10.891, 0.0], [0.0, 0.0, 21.0]], "atoms": ["F1 0.00 0.00 0.00", "O2 2.85 2.31 0.08", "C3 2.18 1.21 -0.32", "F4 0.96 1.00 1.69", "O5 2.72 0.01 -0.01", "C6 0.80 1.19 0.40", "O7 2.08 1.41 -1.83", "Al8 3.39 2.72 -1.56", "Al9 -0.31 -0.49 -1.81", "F 0.01 2.21 0.21", "H 3.40 -0.21 -0.71", "O 3.91 -0.46 -2.22", "O 1.22 -1.09 -2.27", "O 3.02 4.23 -2.24", "O -0.56 1.13 -2.32", "O -1.59 -1.55 -2.20", "O 4.82 2.03 -2.20", "Al 2.37 -0.01 -3.06", "Al 0.48 2.10 -3.49", "O 0.37 3.51 -2.25", "Al 4.20 -2.13 -2.55", "O 3.45 0.99 -4.30", "O 1.01 0.52 -4.34", "O 5.56 4.63 -2.19", "Al 5.95 3.11 -3.07", "Al -2.13 1.54 -3.09", "Al -1.22 -3.09 -3.06", "O -0.11 -2.15 -4.37", "O -1.86 0.12 -4.38", "Al 1.51 4.63 -3.08", "O 1.74 3.19 -4.35", "O -3.24 0.45 -2.20", "O 0.29 -3.53 -2.20", "Al -3.00 -1.04 -3.34", "Al 1.45 -2.60 -3.34"]}, "run_times": ["the ground state of a slab in VASP, in PBEsol and then r²SCAN and then HSE06, with its answer to a field (148 atoms): 2,218 s on 16 vCPUs (AMD EPYC).", "a core hole of a slab in VASP, in PBEsol and then r²SCAN and then HSE06, 9 runs (148 atoms): 945 to 2,137 s each on 16 vCPUs (AMD EPYC, Intel Xeon)."]}